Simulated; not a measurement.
{"formula": "BaRhPtBi2", "space_group": "P2_1/m", "property": "optical response and colour of a metal", "method": {"name": "r²SCAN+rVV10", "program": "dft", "known_error": "In our tests on 21 metals, its reflectance near 633 nm missed the measured one by 4 percentage points in the median, but by 19 to 28 in copper, TiN and AuAl₂, and in an earlier test by 38 in VN."}, "notes": ["The spectrum is that of independent particles, without local fields or spin–orbit coupling. The free electrons' damping isn't calculated, but taken as 0.1 eV. The transitions between bands are smeared by 0.1 eV, and their lifetimes, which would smooth peaks and dips, are left out.", "A reflectance is a flat surface's at normal incidence, and the colour is that of its mirror reflection in daylight. They and ε are means over polarisations. The film is free-standing and has that mean ε, and the sunlight is AM1.5G. The sphere is far smaller than the wavelength, and a value for a range is a mean over photon energy.", "The lowest plasmon is taken as the first energy at which ε₁ rises through zero with an ε₂ under 2, or under 5 if that zero is sharp. The strongest peak of energy loss can lie far higher. Over 8 eV ε₁ often grazes zero, so the plasmon can be many eV wide, and another zero could have counted. Its energy hasn't been tested against measurement."], "structure": {"cell": {"a": 4.929, "b": 4.836, "c": 10.673, "beta": 92.07}, "sites": [["Ba", "2e", 0.237, 0.25, 0.243], ["Rh", "2e", 0.8132, 0.25, 0.005], ["Pt", "2e", 0.2591, 0.25, 0.6284], ["Bi", "2e", 0.292, 0.25, 0.8896], ["Bi", "2e", 0.7503, 0.25, 0.5012]], "relaxed_in": "r²SCAN+rVV10", "starting_structure": "a calculated one from the Open Quantum Materials Database"}, "values": {"unscreened_plasma_energy_of_free_electrons_eV": 3.43, "least_unscreened_plasma_energy_over_polarisations_eV": 1.37, "polarisation_of_plasmon_and_onset": "in the direction in which the crystal conducts best", "lowest_plasmon_eV": 10.92, "interband_onset_eV": null, "reflectance_percent": {"450 nm": 39, "550 nm": 47, "633 nm": 53, "650 nm": 54}, "permittivity_at_633_nm": {"ε1": -3.9, "ε2": 12}, "interband_ε2": {"0.5 eV": 42, "0.75 eV": 42, "1 eV": 37, "1.25 eV": 27, "1.5 eV": 20, "2 eV": 12, "3 eV": 9.0, "5 eV": 9.2}, "plasmonic_quality_−ε1/ε2_at_633_nm": 0.31, "colour_CIELAB": {"L*": 74, "a*": 2, "b*": 9, "C*": 10}, "sunlight_absorbed_by_an_opaque_piece_percent": 44, "daylight_through_a_10_nm_film_percent": 39, "width_of_hyperbolic_range_eV": 0.01, "absorption_of_a_small_sphere_in_water_um2_per_um3": {"400 to 700 nm": 22, "700 to 1350 nm": 6.1}, "mean_interband_ε2_from_800_to_2500_nm": 33}, "ground_state": {"method": "r²SCAN+rVV10", "program": "dft", "energy_above_hull_meV_per_atom": 5, "magnetic_order": "none"}, "notes_on_the_results": {"notes": ["The free electrons' plasma energy is 3.43 eV (4.4 along b, 3.8 along a and 1.4 along c). The plasmon is given for light polarised in the direction in which the crystal conducts best. That polarisation's ε₁ first rises through zero at 2.49 eV, but with an ε₂ of 7.8 that is too damped to count as a plasmon. The lowest zero that is sharp, or has little loss, is the plasmon at 10.92 eV.", "Up to 8 eV, the mean ε₂ of the transitions between bands has a local peak of 9.3 at 4.9 eV. For light polarised in the direction in which the crystal conducts best, the ε₂ of the transitions between bands is already over 1 at 0.3 eV, the lowest energy that is looked at, so no onset is given. A clear window, in which it stays under 1 just above the plasmon, is looked for only where the plasmon lies under 5 eV.", "At 633 nm, by axis, ε is −6.6 + 15i at 5° from a, −5.7 + 11i along b and 0.70 + 11i nearly perpendicular to the ab plane. Depending on the polarisation, the reflectance runs from 43 to 58%, a contrast of 15 points.", "The absorption of a small sphere of it in water has no strong, clear peak between 0.5 and 5 eV, but rises to 49 μm² per μm³ by 5 eV. The sphere's plasmon needs ε₁ near −3.5 and a small ε₂.", "From 1.90 eV to 2.95 eV, ε₁ is negative for one polarisation and positive for another, and that is the widest of several such stretches. But to count as hyperbolic it has to be larger in size than ε₂ in both, and no such range is 0.05 eV wide. Within that stretch it comes nearest at 2.52 eV, where ε is −3.6 + 9.7i nearly perpendicular to the bc plane and 4.0 + 8.6i at 7° from c."]}, "run_times": {"this_property": ["r²SCAN+rVV10 single point with independent-particle optics (10 atoms, 252 k-points, 126-point k-mesh for the optics, 179 bands, k·p interpolation between the k-points): 64 s on 16 vCPUs (AMD EPYC)."]}}